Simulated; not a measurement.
{"formula": "SnSi2O6", "space_group": "C2/c", "property": "surface energy and band edges", "of": {"face": "(1 1 0)", "termination": "O, with SnO at 0.34 Å beneath it as cut"}, "method": {"name": "r²SCAN on a slab, with HSE06 for the band edges that are marked so", "program": "dft", "known_error": "In our tests on ten faces, ionisation energies were on average 0.4 eV off in HSE06 and 0.8 in r²SCAN, and up to 1.1 and 1.7 too low (MgO), and seven faces' affinities 0.3 and 0.4 eV off on average, and up to 0.9 and 1.2; the surface energy is untested."}, "notes": ["The band edges are the crystal's own, and leave out the face's states in the gap.", "The cut breaks 11.7 Sn–O (2.08 to 2.14 Å) bonds per nm², for the two new faces together.", "The slab is bare and stoichiometric. A learned potential (PET-OMat) chose its cut and starting positions, from which r²SCAN relaxed it, with its middle held. A reconstruction may have been missed.", "The values leave out spin–orbit coupling.", "The remaining notes are on the crystal's structure and ground state.", "The gap in r²SCAN is typically 20 to 30% too narrow, by our tests."], "values": {"surface_energy_J_per_m2": 1.09, "ionisation_energy_eV": 7.75, "electron_affinity_eV": 3.64, "ionisation_energy_hse06_eV": 8.57, "electron_affinity_hse06_eV": 3.31, "gap_at_face_eV": 3.01, "filled_surface_states_above_valence_top_eV": 0.21, "empty_surface_states_below_conduction_bottom_eV": 0.9, "tensile_surface_stress_averaged_over_directions_N_per_m": 2.8, "outer_atoms_move_out_from_slab_middle_A": {"O": 0.17}}, "structure": {"cell": {"a": 9.703, "b": 8.918, "c": 5.355, "beta": 109.58}, "sites": [["Sn", "4e", 0, 0.1085, 0.25], ["Si", "8f", 0.1982, 0.4163, 0.2387], ["O", "8f", 0.1195, 0.0689, 0.6461], ["O", "8f", 0.143, 0.4934, 0.462], ["O", "8f", 0.1474, 0.2452, 0.1973]], "relaxed_in": "r²SCAN", "starting_structure": "a calculated one from the Materials Project", "slab": {"atoms": 54, "thickness_A": 19.2, "surface_cell": {"a": 5.35, "b": 6.59, "gamma": 75.7}}}, "ground_state": {"method": "r²SCAN", "program": "dft", "energy_above_hull_meV_per_atom": 52, "magnetic_order": "none"}, "run_times": {"this_property": ["The learned potential PET-OMat, first guess at the structure, which DFT may not use (18 atoms): 9 s on 4 vCPUs (Intel Xeon).", "The learned potential PET-OMat, screening and relaxations of candidate slabs, 3 runs (at most 128 atoms): from 1.7 min (1 face) to 10 min (13 faces) on 16 vCPUs, summing to 15 min.", "r²SCAN single point, 9 runs (cell with vacuum): from 6 s (54 atoms, 4 k-points) to 82 s (90 atoms, 12 k-points) on 16 vCPUs, summing to 5.0 min.", "r²SCAN single point, 4 runs: from 13 s to 23 s (both of those: 18 atoms, 72 k-points) on 4 vCPUs (Intel Xeon), summing to 72 s.", "r²SCAN relaxation in a fixed cell, 6 runs (cell with vacuum): from 12 s (54 atoms, 9 k-points, 6 steps) to 30 s (54 atoms, 6 k-points, 6 steps) on 16 vCPUs, summing to 2.2 min.", "r²SCAN single point with band energies, 3 runs (cell with vacuum): from 55 s (54 atoms, 16 k-points, bands at 29 k-points) to 2.2 min (90 atoms, 12 k-points, bands at 22 k-points) on 16 vCPUs (Intel Xeon), summing to 4.6 min.", "r²SCAN single point with band energies, 2 runs (18 atoms, bands at 1 k-point): 8 s (30 k-points) and 10 s (36 k-points) on 4 vCPUs (Intel Xeon).", "HSE06 single point with band energies (18 atoms, 30 k-points, bands at 1 k-point): 20 s on 16 vCPUs (Intel Xeon).", "HSE06 single point, 3 runs (cell with vacuum): from 39 s (36 atoms, 6 k-points) to 2.0 min (54 atoms, 6 k-points) on 16 vCPUs (Intel Xeon), summing to 3.9 min.", "Together these used 8.3 vCPU-hours.", "These runs were for 3 cuts of its faces together."]}}